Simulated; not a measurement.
{"formula": "Cs3PdF5", "space_group": "P4/mbm", "property": "electric field gradients and quadrupole couplings", "method": {"name": "r²SCAN", "program": "dft", "known_error": "In our tests on 74 crystals, 83 quadrupole couplings of various elements lay typically 10% from the measured ones, and within 25% four times in five, though small ones can be far off."}, "notes": ["The gradients are for atoms at rest. Vzz is the tensor's principal value of largest size. A coupling is the size of eQVzz/h, for the isotope's tabulated quadrupole moment Q (Stone, IAEA, INDC(NDS)-0833, 2021). A site's number counts its element's sites in the structure's order.", "The remaining notes are on the crystal's structure and ground state.", "In our tests on compounds of Rh, Ir, Pd, Pt or Au with oxygen or a halogen, the gap in r²SCAN was typically 30 to 50% narrower than HSE06's, which may itself be too wide."], "values": {"sites": {"Cs1": {"Vzz_1e21_V_per_m2": -3.46, "asymmetry": 0.0, "Vzz_axis": "along c (towards a neighbouring F)", "isotope": "133Cs", "quadrupole_coupling_size_MHz": 0.287, "highest_NQR_line_MHz": 0.062}, "Cs2": {"Vzz_1e21_V_per_m2": -8.94, "asymmetry": 0.25, "Vzz_axis": "at right angles to c", "isotope": "133Cs", "quadrupole_coupling_size_MHz": 0.741, "highest_NQR_line_MHz": 0.158}, "Pd": {"Vzz_1e21_V_per_m2": null}, "F1": {"Vzz_1e21_V_per_m2": 1.72, "asymmetry": 0.0}, "F2": {"Vzz_1e21_V_per_m2": 14.5, "asymmetry": 0.08}}}, "structure": {"cell": {"a": 7.87, "c": 6.658}, "sites": [["Cs", "2a", 0, 0, 0], ["Cs", "4h", 0.1762, 0.6762, 0.5], ["Pd", "2d", 0, 0.5, 0], ["F", "2b", 0, 0, 0.5], ["F", "8k", 0.3727, 0.8727, 0.2045]], "relaxed_in": "r²SCAN", "starting_structure": "a calculated one from the Materials Project"}, "ground_state": {"method": "r²SCAN", "program": "dft", "energy_above_hull_meV_per_atom": 0, "magnetic_order": "none"}, "notes_on_the_results": {"notes": ["In 10²¹ V/m², Vzz comes out as −20.1 (asymmetry 0.07) at Pd. That isn't given as a value, since it's what is left of large parts that cancel, on which our codes have disagreed."]}, "run_times": {"this_property": ["r²SCAN single point with electric field gradients (18 atoms, 96 k-points): 38 s on 4 vCPUs (Intel Xeon)."]}}